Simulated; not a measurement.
{"defect": "a vacancy of O", "passivant": "H", "place": "1.7 Å into the amorphous SiO₂ from interface 1, amorphous Al₂O₃ under amorphous SiO₂", "stack": "amorphous Al₂O₃ on amorphous SiO₂", "series": ["H at the O vacancy of amorphous SiO₂ in a stack of amorphous Al₂O₃ on amorphous SiO₂, by its depth at interface 1, amorphous Al₂O₃ under amorphous SiO₂"], "model": "The clean cell has 235 atoms and is 11.0 × 11.0 Å in the plane. It repeats 11 Å of amorphous Al₂O₃ and 13 Å of amorphous SiO₂, with no vacuum. The periodic stack has 11 Å of amorphous Al₂O₃ and 13 Å of amorphous SiO₂, with two abrupt interfaces and no hydrogen. Both glasses were melted and quenched together, with walls to keep their cations from mixing, on the learned potential NEP89, and then annealed on the learned potential PET-MAD, while a restraint kept the layers from polarising along the normal. This one was chosen from 8 that r²SCAN relaxed, by their energies, gaps, built-in fields and odd coordinations. r²SCAN aged it by keeping whichever of 140 local disturbances lowered it, and relaxed its atoms and its period at a fixed area. It is one model of many possible local structures.", "method": "Plane-wave PAW DFT in our DFT code, with waves that fade out about a cutoff of 510 eV and end at 561, the one k-point (¼, ¼, ¼) and 0.01 eV of Gaussian smearing. The meta-GGA r²SCAN and the screened hybrid HSE06 each relaxed all the atoms, at a fixed lattice. The learned potential PET-MAD, which knows no charge, relaxed 48 starts of the bare defect and 44 with the passivant, and proposed their forms. Rough neutral single points, and then the relaxed states' orbitals, suggested which charges could be stable with the Fermi level between about -0.5 and 7.0 eV on HSE06's scale below. No charge past ±4 was tried, nor past ±2 in a cell that differs from the clean one only by an O atom or an added H. r²SCAN relaxed the likeliest forms, and any that were built by rule, with the charge +2, +1 or 0 when bare and +3, +2, +1, 0 or −1 with the passivant. In each charge that the bare defect or the passivated one held, it also relaxed any new form among the lowest two that another learned potential found from those forms and 32 or more distortions. For the bare and the passivated defect that search had two rounds, whose starts and forms are counted together, repeats included. The second had more and other distortions, and handed up to twice as many forms to r²SCAN. HSE06 relaxed the lowest of them, and further starts. Each charge's lowest state was then solved again with a free spin and a search for lower electronic states. A charge counts only if it stays at the defect, and its periodic images are removed by this study's own solution of Komsa and Pasquarello's model for layered dielectrics. The single points are only of the charges that HSE06 holds. So small a cell can't show a shallow level. A layer's band edges are calculated apart, in the same functional on a k-mesh, and lined up by the potential at its inner atoms. They are the bulk material's, and lack a thin layer's confinement, though a monolayer's are those of the lone sheet. A crystal's have r²SCAN's shift from spin–orbit coupling, which nothing else has, and a glass's lie in the tails of its bands. No energy has vibrations or temperature.", "known_errors": "Against 10 measured activation energies of H₂'s reaction with dangling bonds and of the H's loss, with zero-point terms, HSE06 was 0.35 eV off on average (16% of their size). That missed our marks, but beat predicting no change between like cases. The others' mean misses were: HISS 0.36 eV (17%), r²SCAN 0.39 eV (18%). At the Si and Ge of a channel, its barriers counted from H₂ in the gas were on average 0.33 eV too low (21%), and its energies to free an H atom 0.48 eV too high (18%). Some of the measured barriers count from H₂ dissolved in the oxide, which could move that first error by 0.1 eV (6%) either way. Those are all in Si, SiGe, SiC or SiO₂, and no other material's, passivant's or step's energy was checked. r²SCAN's anharmonic X–H stretches were on average 2.6% from 12 measured ones, some of them on free surfaces. That failed our check, as it did no better between like cases than predicting no change. Against 10 measured levels of dangling bonds at Si and SiC under SiO₂, HSE06 was 0.58 eV off on average (28% of the gap). That failed our check, as it did no better between like cases than predicting no change. On Si its +1/0 levels were on average 0.31 eV too low (28%), and its 0/−1 levels 0.13 eV too high (12%). On SiC those of a C adatom over a second-layer C, which may not be the measured centre, were 2.01 eV too high (62%). Against 46 measured levels of main-group defects in bulk crystals, placed in the middle of such stacks' channels, HSE06 gave a value for 43, and was 0.13 eV off on average (7% of the gap). That missed our marks, but beat predicting no change between like cases. Against 24 measured levels of transition metals placed likewise, HSE06 was 0.18 eV off on average (13% of the gap). That passed our check. Against 9 measured levels in insulators, which are less surely assigned, HSE06 gave a value for 7, and was 0.54 eV off on average (8% of the insulator's calculated gap), mostly too low. That missed our marks, but beat predicting no change between like cases. Against 36 measured valence offsets at insulators, HSE06 was 0.73 eV off on average (36% of their size), mostly too low. That missed our marks, but beat predicting no change between like cases. HSE06's isotropic hyperfine couplings were a median of 22% from 9 measured ones. That missed our marks, but beat predicting no change between like cases. A 4×4 k-mesh moved r²SCAN's formation energies of seven defects by up to 0.03 eV (about 1%) in a stack on Si that is 12 Å wide, and a Si vacancy's by 0.18 eV (about 5%) in one of 11 Å. The search for forms had one round unless the method says two, and it can miss a lower one, above all in a glass. After one round, a harder search put some charge over 0.1 eV lower in r²SCAN in 18 of 70 random defects, by 0.55 eV on average (19% of those formation energies) and up to 1.3. After two, a third round did so in 8 of 50 others, by 0.47 eV on average (23% of those formation energies) and up to 1.0. A state with fewer than two unpaired electrons had our DFT code's light search for lower electronic states, and its standard one lowered none of 180 such states. In 139 defects, VASP's r²SCAN levels on the same structures differed by 0.02 eV on average (0.8% of the first layer's HSE06 gap). In 73 cases drawn at random, a wider search from another seed found a passivated form over 0.1 eV lower in r²SCAN for 21, by up to 3.44 eV (74% of its binding energy). In 69 cases, VASP's r²SCAN binding energy on the same structures differed by 0.03 eV on average (0.5%).", "notes": ["In HSE06's charge +3 the passivant has left the vacancy's neighbours, and bonds only to O121. That charge's energies and levels are those of the open vacancy with the passivant beside it.", "The lone interstitial: In HSE06's charge +1 it brings the new bond O209–H236. In HSE06's charge −1 it brings the new bond Si151–H236. In HSE06's charge 0 the defect's rebonding has left Si138 short of a bond, about 4 Å away and 6.1 Å into the amorphous SiO₂ from interface 1, amorphous Al₂O₃ under amorphous SiO₂. In charge 0 an unpaired electron is centred there. A carrier on such an atom counts as staying at the defect, but the place given and the model of the images don't follow it there. ", "Bare: The defect may have further levels in its own layer's wider gap, since a charge whose orbital lies in the bands of amorphous Al₂O₃ can't be kept on it here.", "With the passivant: The defect may have further levels in its own layer's wider gap, since a charge whose orbital lies in the bands of amorphous Al₂O₃ can't be kept on it here.", "With the passivant: At a level outside the gap of amorphous Al₂O₃, one of the two charges would in time give its carrier to those bands. It stays at the defect here, since this thin cell's gap is wider or its own atoms hold it.", "Bare: In a separate study of the same states, a cell of twice the area moved HSE06's level +2/+1 by +0.60 eV (11% of the gap). So the levels aren't converged to better than that."], "conventions": "Edges, levels and orbitals count from each functional's own valence edge of amorphous Al₂O₃, where that layer comes nearest to the bare defect, though a lone interstitial inside that layer counts from the edge at its own place. A built-in field makes that edge vary with depth, which moves any energy that changes the charge. A binding energy is what it takes to remove the passivant, and a reaction energy is negative where passivation gives energy off. An energy at an edge or at mid-gap has the Fermi level there in amorphous Al₂O₃, and each defect in its lowest held charge. Atoms keep their numbers in the clean stack, added ones follow those, and z runs across the layers. Each near atom is at its periodic image nearest the defect, so a bond may cross the cell's edge. An IAO charge is an atom's charge in our DFT code's intrinsic atomic orbitals.", "band_edges_eV": {"HSE06": {"amorphous Al₂O₃": {"valence": 0.0, "conduction": 5.44}, "amorphous SiO₂": {"valence": -0.52, "conduction": 6.95}}, "HISS": {"amorphous Al₂O₃": {"valence": 0.0, "conduction": 6.51}, "amorphous SiO₂": {"valence": -0.52, "conduction": 8.02}}, "TASK": {"amorphous Al₂O₃": {"valence": 0.0, "conduction": 6.12}, "amorphous SiO₂": {"valence": -0.54, "conduction": 7.96}}, "r²SCAN": {"amorphous Al₂O₃": {"valence": 0.0, "conduction": 4.37}, "amorphous SiO₂": {"valence": -0.51, "conduction": 5.85}}}, "binding_energy_eV": {"against a free H atom": {"with both in charge +1": {"HSE06": 4.17, "HISS": 4.25, "r²SCAN": 4.18}, "with both in charge 0": {"HSE06": 0.55, "HISS": 0.44, "r²SCAN": 0.74}, "at the valence edge": {"HSE06": 4.79, "HISS": 5.42, "r²SCAN": 3.9}, "at mid-gap": {"HSE06": 3.78, "r²SCAN": 3.49}, "at the conduction edge": {"HSE06": 2.14, "HISS": 2.46, "r²SCAN": 2.04}}, "against interstitial H, as found at one place 4.3 Å into the amorphous SiO₂": {"at mid-gap, where HSE06 gives that the charge +1": {"HSE06": 1.6, "r²SCAN": 1.61}, "at the conduction edge, where HSE06 gives that the charge −1": {"HSE06": -0.04, "r²SCAN": -0.06}}}, "reaction_energy_at_mid-gap_eV": {"exchanging atoms with H₂ molecules": {"HSE06": -1.52, "r²SCAN": -1.16}}, "effect on the gap of amorphous Al₂O₃": {"bare, it has a deep level in the gap; with the passivant, it has a deep level in the gap, but in charge +3 the passivant has left the vacancy": ["HSE06", "HISS", "TASK", "r²SCAN"]}, "lowest_held_charges_as_the_Fermi_level_rises_through_that_gap": {"bare": {"HSE06": ["+2", "0"], "HISS": ["+2", "0"], "TASK": ["+2", "0"], "r²SCAN": ["+2", "0"]}, "passivated": {"HSE06": ["+3", "+1", "−1"], "HISS": ["+3", "+1", "−1"], "TASK": ["+3", "+1", "−1"], "r²SCAN": ["+3", "+1", "−1"]}}, "charge_transition_levels_eV": {"bare": {"+2/0": {"HSE06": 2.71, "HISS": 3.37, "TASK": 2.07, "r²SCAN": 1.8}, "+1/0, which are never the lowest together in HSE06": {"HSE06": 2.33, "HISS": 3.07, "TASK": 1.77, "r²SCAN": 1.5}}, "passivated": {"+3/+1": {"HSE06": 1.85, "HISS": 2.43, "TASK": 1.04, "r²SCAN": 0.91}, "+1/0, which are never the lowest together in HSE06": {"HSE06": 5.96, "HISS": 6.88, "TASK": 5.42, "r²SCAN": 4.94}, "+1/−1": {"HSE06": 4.9, "HISS": 5.69, "TASK": 4.58, "r²SCAN": 4.0}, "0/−1, which are never the lowest together in HSE06": {"HSE06": 3.85, "HISS": 4.49, "TASK": 3.73, "r²SCAN": 3.07}}}, "agreement_of_the_functionals": {"spread_of_the_binding_energy_at_mid-gap": "0.34 eV, or 9% of HSE06's binding energy", "all_give_the_reaction_with_the_elements_one_sign": true}, "bare_at_mid-gap_in_HSE06": [{"charge": "0", "net_spin_moment_mu_B": 0, "atoms": [{"atom": "Si156", "bonds_angstrom": {"O55": 1.619, "O54": 1.633, "O166": 1.633, "Si162": 2.315}, "bond_angles_degrees": [99.6, 102.3, 102.7, 106.0, 110.2, 133.6], "iao_charge": 1.37, "iao_charge_in_the_clean_stack": 1.82}, {"atom": "Si162", "bonds_angstrom": {"O57": 1.614, "O80": 1.627, "O224": 1.669, "Si156": 2.315}, "bond_angles_degrees": [93.1, 103.6, 104.9, 105.0, 117.0, 128.0], "iao_charge": 1.41, "iao_charge_in_the_clean_stack": 1.82}], "distances_across_the_defect_angstrom": {"Si156–Si162": 2.31}, "new_bonds_angstrom": {"Si156–Si162": 2.31}, "largest_move_of_a_host_atom_angstrom": {"within 5 Å": 0.41, "beyond": 0.13}, "localised_orbitals": [{"eV": 0.6, "spin": "both", "filling": 1.0, "share_on_the_near_atoms": 0.91, "largest_shares": {"Si156": 0.24, "Si162": 0.22, "O54": 0.1, "O57": 0.09}}], "included_correction_for_periodic_images_eV": 0.0}], "hydrogen's_vibrations_in_r²SCAN": {"charge": "+1", "stretches_with_only_that_bond's_atoms_moving_per_cm": [{"bond": "Si156–H236", "length_angstrom": 1.453, "with_H": {"harmonic": 2383, "anharmonic_fundamental": 2319}, "with_D": {"harmonic": 1715, "anharmonic_fundamental": 1681}}], "harmonic_modes_of_its_H_with_all_other_atoms_held_per_cm": [807, 901, 2345], "their_zero_point_energy_eV": {"H": 0.251, "D": 0.178}}, "higher_forms_with_the_passivant": {"charge +3": {"r²SCAN": [{"eV_higher": 0.52, "net_spin_moment_mu_B": 0, "new_bonds_angstrom": {"Al2–O106": 1.91, "Al3–O74": 2.06, "Al13–O178": 1.91, "Al15–O189": 2.11, "Al15–O217": 1.93, "Al18–O92": 1.97, "Al19–O106": 2.02, "Al32–O177": 1.96, "O54–H236": 0.98, "O110–Si156": 1.72, "O128–Si162": 1.82}, "broken_bonds_angstrom": {"Al8–O77": 2.62, "Al8–O178": 3.14, "Al29–O217": 3.43, "Al37–O197": 3.04, "Al47–O116": 2.78}}, {"eV_higher": 0.57, "net_spin_moment_mu_B": 0, "new_bonds_angstrom": {"Al13–O178": 1.89, "O110–Si156": 1.8, "O128–Si162": 1.78, "O171–H236": 0.99}, "broken_bonds_angstrom": {"Al8–O178": 3.12, "Al47–O116": 2.79}}, {"eV_higher": 0.95, "net_spin_moment_mu_B": 0, "new_bonds_angstrom": {"Al13–O178": 1.88, "Al15–O217": 2.11, "Al19–O106": 2.13, "Al30–O72": 2.14, "Al32–O177": 2.08, "O57–H236": 1.0, "O110–Si156": 1.78, "O128–Si162": 1.74}, "broken_bonds_angstrom": {"Al4–O224": 2.75, "Al8–O178": 3.3, "Al47–O116": 2.94}}]}, "charge +1": {"r²SCAN": [{"eV_higher": 1.13, "net_spin_moment_mu_B": 0, "new_bonds_angstrom": {"Si156–H236": 1.58, "Si162–H236": 1.66}}, {"eV_higher": 1.17, "net_spin_moment_mu_B": 0, "new_bonds_angstrom": {"Si156–Si162": 2.32, "O171–H236": 1.0}}, {"eV_higher": 1.25, "net_spin_moment_mu_B": 0, "new_bonds_angstrom": {"Al11–O121": 2.01, "Al32–O118": 2.02, "O57–H236": 1.02, "Si156–Si162": 2.32}}, {"eV_higher": 1.58, "net_spin_moment_mu_B": 0, "new_bonds_angstrom": {"O121–H236": 0.99, "Si156–Si162": 2.33}}, {"eV_higher": 1.85, "net_spin_moment_mu_B": 0, "new_bonds_angstrom": {"O54–H236": 0.98, "Si156–Si162": 2.33}}]}, "charge 0": {"r²SCAN": [{"eV_higher": 0.28, "net_spin_moment_mu_B": 1, "new_bonds_angstrom": {"Si162–H236": 1.49}}, {"eV_higher": 0.32, "net_spin_moment_mu_B": 1, "new_bonds_angstrom": {"Si156–H236": 1.51}}, {"eV_higher": 0.88, "net_spin_moment_mu_B": 1, "new_bonds_angstrom": {"Si162–H236": 1.46}}]}, "charge −1": {"HSE06": [{"eV_higher": 0.07, "net_spin_moment_mu_B": 0, "new_bonds_angstrom": {"Al36–O96": 2.02, "Si156–H236": 1.45}}], "r²SCAN": [{"eV_higher": 0.09, "net_spin_moment_mu_B": 0, "new_bonds_angstrom": {"Al36–O96": 2.03, "Si156–H236": 1.45}}, {"eV_higher": 1.21, "net_spin_moment_mu_B": 0, "new_bonds_angstrom": {"Al2–Si156": 2.3, "Al22–O54": 1.89, "Si162–H236": 1.46}}, {"eV_higher": 1.7, "net_spin_moment_mu_B": 0, "new_bonds_angstrom": {"Al13–O57": 1.95, "Si156–H236": 1.45}}]}}, "charges_tried_and_not_held_with_the_passivant": {"r²SCAN": {"+2": "a hole lay in the stack's own filled states, wholly or in part"}}, "run_times": ["r²SCAN relaxation in our DFT code, 45 runs (234 to 236 atoms): 40 to 418 s each on 16 vCPUs (AMD EPYC, Intel Xeon).", "search of the defect's forms with the learned potential PET-MAD, 6 runs (234 to 236 atoms): 288 to 401 s each on 16 vCPUs (AMD EPYC, Intel Xeon).", "r²SCAN single point with a search for lower states in our DFT code, 8 runs (234 to 236 atoms): 67 to 175 s each on 16 vCPUs (AMD EPYC, Intel Xeon).", "r²SCAN rough single points on the proposed forms in our DFT code, 15 runs (234 to 236 atoms): 30 to 135 s each on 16 vCPUs (AMD EPYC, Intel Xeon, Intel Xeon 6975P-C).", "relaxations with a learned potential, and not DFT, 19 runs (234 to 236 atoms): 5 to 18 s each on one shared H100.", "HSE06 relaxation in our DFT code, 3 runs (235 to 236 atoms): 11 to 16 s each on one H200.", "HSE06 single point with a search for lower states in our DFT code, 3 runs (235 to 236 atoms): 24 to 35 s each on one H200.", "HSE06 relaxation in our DFT code, 4 runs (234 to 236 atoms): 198 to 1,130 s each on 16 vCPUs (Intel Xeon).", "HSE06 single point with a search for lower states in our DFT code, 4 runs (234 to 236 atoms): 691 to 987 s each on 16 vCPUs (AMD EPYC, Intel Xeon).", "HISS single point with a search for lower states in our DFT code, 3 runs (234 atoms): 890 to 1,300 s each on 16 vCPUs (Intel Xeon).", "HISS single point with a search for lower states in our DFT code (235 atoms): 36 s on one H200.", "TASK single point with a search for lower states in our DFT code, 4 runs (234 to 235 atoms): 71 to 234 s each on 16 vCPUs (AMD EPYC, Intel Xeon).", "r²SCAN relaxation in our DFT code, 26 runs (235 atoms): 9 to 21 s each on one H100.", "r²SCAN single point with a search for lower states in our DFT code, 4 runs (235 atoms): 10 to 11 s each on one H100.", "HSE06 relaxation in our DFT code, 5 runs (235 atoms): 13 to 18 s each on one H100.", "HSE06 single point with a search for lower states in our DFT code, 4 runs (235 atoms): 26 to 27 s each on one H100.", "HISS single point with a search for lower states in our DFT code, 4 runs (235 atoms): 39 to 41 s each on one H100.", "TASK single point with a search for lower states in our DFT code, 4 runs (235 atoms): 10 to 12 s each on one H100.", "r²SCAN displacements of hydrogen in our DFT code (235 atoms): 344 s on 16 vCPUs (AMD EPYC 9755)."]}